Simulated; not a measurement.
{"series": "Light impurities in OsAl, between the sites", "what_changes": "the guest", "about": "These values are gathered from the members' own records, and the series may have further members that aren't given here. A pair of members is compared in the methods that have both. The methods disagree on it if two put it in opposite orders, each by more than any stated margin, and it's otherwise too close to tell if one is within that margin. Signs are counted likewise. A percentage is null where the mean size is within the margin. Agreement between methods doesn't show that they're right.", "quantities": [{"quantity": "the static solution energy from the guest's element, in eV", "methods_and_checks": ["Calculated in VASP, in an ideal crystal, at r²SCAN's structures, which began from learned potentials' searches. The other methods are single points. We found no sound measurement for this sort of guest and host, so these values are unchecked."], "members": [{"member": "H", "note": "The guest's element is taken as H₂ gas.", "r²SCAN": 0.58, "r²SCAN+rVV10": 0.55, "PBEsol": 0.44, "RPBE": 0.72}, {"member": "He", "note": "The guest's element is taken as He gas.", "r²SCAN": 4.98, "r²SCAN+rVV10": 5.0, "PBEsol": 4.85, "RPBE": 4.99}, {"member": "B", "note": "The guest's element is taken as α-rhombohedral B.", "r²SCAN": 1.02, "r²SCAN+rVV10": 1.04, "PBEsol": 1.06, "RPBE": 0.97}, {"member": "C", "note": "The guest's element is taken as diamond, which is not its standard state.", "r²SCAN": 1.57, "r²SCAN+rVV10": 1.58, "PBEsol": 1.57, "RPBE": 1.54}, {"member": "N", "note": "The guest's element is taken as N₂ gas.", "r²SCAN": 1.03, "r²SCAN+rVV10": 0.89, "PBEsol": 0.92, "RPBE": 1.56}, {"member": "F", "note": "The guest's element is taken as F₂ gas.", "r²SCAN": 1.15, "r²SCAN+rVV10": 1.11, "PBEsol": 1.42, "RPBE": 1.59}, {"member": "P", "note": "The guest's element is taken as P₂ gas, which is not its standard state.", "r²SCAN": 2.74, "r²SCAN+rVV10": 2.6, "PBEsol": 2.44, "RPBE": 2.81}, {"member": "Cl", "note": "The guest's element is taken as Cl₂ gas.", "r²SCAN": 5.98, "r²SCAN+rVV10": 5.82, "PBEsol": 5.65, "RPBE": 6.18}, {"member": "Ar", "note": "The guest's element is taken as Ar gas. Its own record lists a doubt.", "r²SCAN": 12.53, "r²SCAN+rVV10": 12.42, "PBEsol": 12.01, "RPBE": 12.38}, {"member": "Br", "note": "The guest's element is taken as Br₂ gas, which is not its standard state. Its own record lists a doubt.", "r²SCAN": 8.31, "r²SCAN+rVV10": 8.16, "PBEsol": 7.77, "RPBE": 8.2}, {"member": "I", "note": "The guest's element is taken as I₂ gas, which is not its standard state. In its lowest form the guest has taken a host atom's site, and pushed that atom out. In the lowest interstitial at least one of the host's atoms has left its own site, which may take a high barrier. The values assume that such an atom stays near, though it may go off altogether and leave the guest with a vacancy. Its own record lists a doubt.", "r²SCAN": 10.42, "r²SCAN+rVV10": 10.19, "PBEsol": 9.66, "RPBE": 10.18}], "agreement": {"margin": 0.03, "all methods": {"on_each_member's_sign": {"agree": 11, "disagree": 0}, "on_each_pair's_order": {"agree": 51, "disagree": 2, "too_close_to_tell": 2}}, "r²SCAN+rVV10 against r²SCAN": {"on_each_member's_sign": {"agree": 11, "disagree": 0}, "on_each_pair's_order": {"agree": 54, "disagree": 0, "too_close_to_tell": 1}, "mean_difference": -0.0864, "mean_absolute_difference_as_percent_of_the_mean_size": 2.1, "mean_absolute_difference_in_changes_between_members_as_percent_of_their_mean_size": 2.1}, "PBEsol against r²SCAN": {"on_each_member's_sign": {"agree": 11, "disagree": 0}, "on_each_pair's_order": {"agree": 54, "disagree": 0, "too_close_to_tell": 1}, "mean_difference": -0.229, "mean_absolute_difference_as_percent_of_the_mean_size": 6.2, "mean_absolute_difference_in_changes_between_members_as_percent_of_their_mean_size": 7.3}, "RPBE against r²SCAN": {"on_each_member's_sign": {"agree": 11, "disagree": 0}, "on_each_pair's_order": {"agree": 51, "disagree": 1, "too_close_to_tell": 3}, "mean_difference": 0.0736, "mean_absolute_difference_as_percent_of_the_mean_size": 3.9, "mean_absolute_difference_in_changes_between_members_as_percent_of_their_mean_size": 5.8}}}, {"quantity": "the static migration barrier in the easiest direction, in eV", "methods_and_checks": [{"for": ["H"], "about": "Calculated in VASP, in an ideal crystal, at r²SCAN's structures, which began from learned potentials' searches. The other methods are single points. A check against measurements of hydrogen in compounds had too few cases for a verdict."}, {"for": ["He", "F", "P", "Cl", "Ar", "Br", "I"], "about": "Calculated in VASP, in an ideal crystal, at r²SCAN's structures, which began from learned potentials' searches. The other methods are single points. We found no sound measurement for this sort of guest and host, so these values are unchecked."}, {"for": ["B", "C", "N"], "about": "Calculated in VASP, in an ideal crystal, at r²SCAN's structures, which began from learned potentials' searches. The other methods are single points. A check against measurements of B, C, N or O in compounds had too few cases for a verdict."}], "members": [{"member": "H", "r²SCAN": 0.24, "r²SCAN+rVV10": 0.24, "PBEsol": 0.23, "RPBE": 0.24}, {"member": "He", "note": "With vacancies in equilibrium, r²SCAN has at most about 10^-14 of the guests as interstitials at 400 °C.", "r²SCAN": 0.67, "r²SCAN+rVV10": 0.64, "PBEsol": 0.54, "RPBE": 0.65}, {"member": "B", "r²SCAN": 1.82, "r²SCAN+rVV10": 1.83, "PBEsol": 1.76, "RPBE": 1.68}, {"member": "C", "r²SCAN": 1.8, "r²SCAN+rVV10": 1.82, "PBEsol": 1.78, "RPBE": 1.6}, {"member": "N", "r²SCAN": 1.91, "r²SCAN+rVV10": 1.94, "PBEsol": 1.7, "RPBE": 1.52}, {"member": "F", "note": "With vacancies in equilibrium, r²SCAN has at most about 10^-13 of the guests as interstitials at 400 °C.", "r²SCAN": 0.44, "r²SCAN+rVV10": 0.43, "PBEsol": 0.37, "RPBE": 0.41}, {"member": "P", "note": "With vacancies in equilibrium, r²SCAN has at most about 10^-26 of the guests as interstitials at 400 °C.", "r²SCAN": 0.55, "r²SCAN+rVV10": 0.54, "PBEsol": 0.49, "RPBE": 0.52}, {"member": "Cl", "note": "With vacancies in equilibrium, r²SCAN has at most about 10^-24 of the guests as interstitials at 400 °C. Its own record lists a doubt.", "r²SCAN": 1.05, "r²SCAN+rVV10": 1.07, "PBEsol": 1.0, "RPBE": 0.78}, {"member": "Ar", "note": "With vacancies in equilibrium, r²SCAN has at most about 10^-37 of the guests as interstitials at 400 °C. Its own record lists a doubt.", "r²SCAN+rVV10": 0.46, "PBEsol": 0.35, "RPBE": 0.52}, {"member": "Br", "note": "With vacancies in equilibrium, r²SCAN has at most about 10^-35 of the guests as interstitials at 400 °C. Its own record lists a doubt.", "r²SCAN": 1.02, "r²SCAN+rVV10": 1.04, "PBEsol": 1.03, "RPBE": 0.89}, {"member": "I", "note": "In its lowest form the guest has taken a host atom's site, and pushed that atom out. In the lowest interstitial at least one of the host's atoms has left its own site, which may take a high barrier. The values assume that such an atom stays near, though it may go off altogether and leave the guest with a vacancy. With vacancies in equilibrium, r²SCAN has at most about 10^-44 of the guests as interstitials at 400 °C. Its own record lists a doubt.", "r²SCAN+rVV10": 1.24, "PBEsol": 1.22, "RPBE": 0.91}]}, {"quantity": "log₁₀ of a lone interstitial's diffusivity in m²/s, in the fastest direction at 400 °C, by transition-state theory with the guest's own vibrations", "methods_and_checks": [{"for": ["H"], "about": "Calculated in VASP, in an ideal crystal, at r²SCAN's structures, which began from learned potentials' searches. The other methods are single points. A check against measurements of hydrogen in compounds had too few cases for a verdict."}, {"for": ["He", "F", "P", "Cl", "Ar", "Br", "I"], "about": "Calculated in VASP, in an ideal crystal, at r²SCAN's structures, which began from learned potentials' searches. The other methods are single points. We found no sound measurement for this sort of guest and host, so these values are unchecked."}, {"for": ["B", "C", "N"], "about": "Calculated in VASP, in an ideal crystal, at r²SCAN's structures, which began from learned potentials' searches. The other methods are single points. A check against measurements of B, C, N or O in compounds had too few cases for a verdict."}], "members": [{"member": "H", "r²SCAN": -8.2, "r²SCAN+rVV10": -8.2, "PBEsol": -8.1, "RPBE": -8.2}, {"member": "He", "note": "With vacancies in equilibrium, r²SCAN has at most about 10^-14 of the guests as interstitials at 400 °C.", "r²SCAN": -11.4, "r²SCAN+rVV10": -11.2, "PBEsol": -10.4, "RPBE": -11.3}, {"member": "B", "r²SCAN": -19.1, "r²SCAN+rVV10": -19.1, "PBEsol": -18.6, "RPBE": -18.0}, {"member": "C", "r²SCAN": -19.8, "r²SCAN+rVV10": -20.0, "PBEsol": -19.7, "RPBE": -18.3}, {"member": "N", "r²SCAN": -20.3, "r²SCAN+rVV10": -20.5, "PBEsol": -18.7, "RPBE": -17.4}, {"member": "F", "note": "With vacancies in equilibrium, r²SCAN has at most about 10^-13 of the guests as interstitials at 400 °C.", "r²SCAN": -10.4, "r²SCAN+rVV10": -10.3, "PBEsol": -9.9, "RPBE": -10.2}, {"member": "P", "note": "With vacancies in equilibrium, r²SCAN has at most about 10^-26 of the guests as interstitials at 400 °C.", "r²SCAN": -10.2, "r²SCAN+rVV10": -10.1, "PBEsol": -9.7}, {"member": "Cl", "note": "With vacancies in equilibrium, r²SCAN has at most about 10^-24 of the guests as interstitials at 400 °C. Its own record lists a doubt.", "r²SCAN": -14.2, "r²SCAN+rVV10": -14.4, "PBEsol": -13.8, "RPBE": -12.2}, {"member": "Ar", "note": "With vacancies in equilibrium, r²SCAN has at most about 10^-37 of the guests as interstitials at 400 °C. Its own record lists a doubt.", "r²SCAN+rVV10": -10.6, "PBEsol": -9.8, "RPBE": -11.1}, {"member": "Br", "note": "With vacancies in equilibrium, r²SCAN has at most about 10^-35 of the guests as interstitials at 400 °C. Its own record lists a doubt.", "r²SCAN": -14.1, "r²SCAN+rVV10": -14.2, "PBEsol": -14.2, "RPBE": -13.1}, {"member": "I", "note": "In its lowest form the guest has taken a host atom's site, and pushed that atom out. In the lowest interstitial at least one of the host's atoms has left its own site, which may take a high barrier. The values assume that such an atom stays near, though it may go off altogether and leave the guest with a vacancy. With vacancies in equilibrium, r²SCAN has at most about 10^-44 of the guests as interstitials at 400 °C. Its own record lists a doubt.", "r²SCAN+rVV10": -16.8, "PBEsol": -16.6, "RPBE": -14.3}]}]}